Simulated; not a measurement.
{"formula": "Ba2NiRuO6", "space_group": "Fm-3m", "property": "magnetic ground state among collinear orders", "method": {"name": "r²SCAN+U (U = 2.4 eV on Ni)", "program": "dft", "known_error": "On oxides and halides with a U in our tests, it told rightly whether a magnet has a net moment or is an antiferromagnet in 158 of 184, missed measured ordered moments by 0.3 μB on average, and gave an order to 10 of 11 that really have none. Its competing phases and elements may have used any of our builds. Put on one zero, their energies agreed within 0.13 meV per atom in nine of ten, but about one magnetic run in fifty ended in another state."}, "notes": ["The moments are spins alone, and a site's is that within a sphere whose radius is about 0.4 of its atom's shortest bond. That holds only a third to three quarters of a 4d or 5d ion's spin.", "The polarisation is averaged over about 0.1 eV."], "caution": "Some of these results are doubtful; see the notes after them.", "structure": {"cell": {"a": 8.025}, "sites": [["Ba", "8c", 0.25, 0.25, 0.25], ["Ni", "4a", 0, 0, 0], ["Ru", "4b", 0.5, 0.5, 0.5], ["O", "24e", 0.2597, 0, 0]], "relaxed_in": "r²SCAN+U (U = 2.4 eV on Ni)", "starting_structure": "a calculated one from the Alexandria database"}, "values": {"magnetic_order": "ferromagnetic", "kind_of_order_is_decided_in_this_method": true, "net_moment_μB_per_formula_unit": 4.0, "magnetisation_T": 0.36, "site_moments_μB": {"Ni": 1.73, "Ru": 1.1, "O": 0.11}, "spin_polarisation_at_fermi_level_percent": 100, "whole_band_gap_of_the_insulating_spin_eV": 1.37, "list_of_orders": [{"order": "parallel spins", "energy_meV_per_magnetic_atom": 0}, {"order": "spins opposed in 1/6 of the Ni–Ru pairs at 4.01 Å", "energy_meV_per_magnetic_atom": 8.1}, {"order": "spins opposed in 1/4 of the Ni–Ru pairs at 4.01 Å", "energy_meV_per_magnetic_atom": 10.3}, {"order": "spins opposed in 1/3 of the Ni–Ru pairs at 4.01 Å", "energy_meV_per_magnetic_atom": 17.0}, {"order": "Ni opposed to Ru (spins opposed in all of the Ni–Ru pairs at 4.01 Å)", "energy_meV_per_magnetic_atom": 48}]}, "ground_state": {"method": "r²SCAN+U", "program": "dft", "energy_above_hull_meV_per_atom": 21}, "notes_on_the_results": {"notes": ["By their coarse meshes of k-points, the list's energies can be several meV off.", "Learned potentials relaxed some other structures of this formula and put them higher, and DFT didn't calculate them, so one may still be lower.", "The pairs that O bridges at over 140° are Ni–O–Ru at 4.01 Å (180°).", "This is the lowest state found from 16 collinear starts. The list's distances and energies, per Ni or Ru atom, are from rougher runs with fewer k-points, on the structure relaxed from parallel spins. With the two compared states relaxed and with the full k-points, the best other state of short period (spins opposed in 1/3 of the pairs at 4.01 Å) lies 16.5 meV per Ni or Ru atom higher. An order that turns over less often, as with two layers up and two down, or unevenly, as with one spin in four, lies closer to parallel spins, at +10.0 meV per Ni or Ru atom with the full k-points, but isn't counted as the best other state. At least one more order whose period is longer than the shortest in its direction lies closer too, and isn't counted either. The list leaves out further states, from +19.1 up.", "The Ru ions lie on a symmetry axis and, by a rough count from the net moment, may have their d level partly filled. Uniform strains that split it led to no clearly lower state, but no run started from a Jahn–Teller distortion that alternates from ion to ion. So r²SCAN+U could have missed a gap that needs such a distortion, or an order of the orbitals or charges.", "The electrons with a U may settle in several states, and this is the lowest that a search found in this cell.", "It is a half-metal, with its gap in the minority spin.", "The crystal comes out as a metal with its U, which suits insulators: a U favours moments, and an order of charges or orbitals that would open a gap can be missed.", "The ground state leaves out spin–orbit coupling, which is strong on Ru, and can change or remove the moments, and with them the order and any gap."]}}